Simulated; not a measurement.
{"formula": "La3NiAlS7", "space_group": "P6_3", "property": "altermagnetism and spin splitting", "method": {"name": "r²SCAN", "program": "dft", "known_error": "Its classing of a given order agreed with a second analysis for all 137 antiferromagnets in our tests, and r²SCAN overstated the largest splitting by 40% in the one metal that we set against photoemission (Yang et al., arXiv:2405.12575)."}, "notes": ["These values belong to the calculated collinear order, which may well not be the real one, and another order would have others.", "A mean splitting is over a k-mesh with points where symmetry allows no splitting, which in our tests made it typically 5% too low, and can hide most of a small one.", "The search can miss an order that alternates from cell to cell, which would be no altermagnet. In our tests on 166 altermagnets that such a search had put below all other sorts of order, a missed one cut that lead by over 25% in a quarter of them, and lay below the altermagnet in two.", "The remaining notes are on the crystal's structure and ground state.", "r²SCAN can choose the wrong magnetic order, or give one to a crystal that really has none."], "caution": "The crystal's structure or ground state is in some doubt; see the notes after the results.", "structure": {"cell": {"a": 10.134, "c": 6.127}, "sites": [["La", "6c", 0.1441, 0.3737, 0], ["Ni", "2a", 0, 0, 0.3054], ["Al", "2b", "1/3", "2/3", 0.4224], ["S", "2b", "1/3", "2/3", 0.7842], ["S", "6c", 0.0876, 0.2228, 0.5637], ["S", "6c", 0.0998, 0.5788, 0.2791]], "relaxed_in": "r²SCAN", "starting_structure": "a calculated one from the Materials Project"}, "values": {"is_altermagnet": true, "largest_spin_moment_within_a_sphere_μB": 1.39, "wave_type": "g", "mean_splitting_in_the_top_1_eV_of_filled_states_eV": 0.015, "mean_splitting_in_the_bottom_1_eV_of_empty_states_eV": 0.007, "largest_splitting_in_those_filled_states_eV": 0.079, "is_clearly_below_other_sorts_of_order": false, "best_other_order_less_best_altermagnet_meV_per_magnetic_atom": 0.2}, "ground_state": {"method": "r²SCAN", "program": "dft", "energy_above_hull_meV_per_atom": 0, "magnetic_order": "antiferromagnetic"}, "notes_on_the_results": {"notes": ["In the calculated order, spins are opposed in all of the Ni–Ni pairs at 3.06 Å. The real crystal's pattern can be another.", "It is an altermagnet, of g-wave type. No translation or inversion takes one spin's atoms to the other's, but a sixfold screw rotation does. So the two spins' bands are split, with a sign that changes across four surfaces through Γ. Of the orders that were searched, the best that isn't an altermagnet lies within 0.5 meV per Ni of it, which is too close to rank. That compares the best order of each sort on the structure and k-points of the search's rougher runs, and so leaves out what each gains by relaxing. Some planes of its magnetic atoms lie 8.8 Å apart, and with the spins reversed in every other period across those it would be no altermagnet. With no atom moved, that order lies within 0.5 meV per Ni of it, which is too close to rank. The energy that is given for the best other order counts that one too.", "The splittings leave out spin–orbit coupling, and are between each band and the same band of the other spin at its k-point. The largest splitting found in the top 1 eV of the filled states is 0.079 eV, between −0.13 and −0.05 eV from the valence top, at a point near k = (0.25, 0.25, 0.29). Bands are paired in order of energy, which understates a splitting where they cross. Here k is in the reciprocal axes of the conventional cell.", "The remaining notes are on the crystal's structure and ground state.", "Without a U, the gap in r²SCAN of a compound with moments on an open d shell can be several times too narrow."]}, "run_times": {"this_property": ["r²SCAN single point, 2 runs (spin-polarised): 39 s (24 atoms, 4×4×4 k-mesh) and 3.7 min (48 atoms, 32 k-points) on 16 vCPUs (AMD EPYC)."]}}